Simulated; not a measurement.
{"formula": "Sr5In2Sn", "space_group": "I4/mcm", "property": "orbital make-up of the electronic states", "method": {"name": "r²SCAN, with Löwdin's projections of the states", "program": "our DFT code", "known_error": "In our tests on 61 crystals, our DFT code and VASP agreed within 0.05 eV on a centre and 1 point on a share nine times in ten, but another choice of orbitals often changes a share by 10 to 60% of itself, and typically moves a centre by 0.1 eV, or by 0.3 for an early metal's d and 0.7 for a metal's p."}, "notes": ["Our DFT code projects the states on free atoms' orbitals, made orthogonal by Löwdin's method, and our own script averages over energy, so counts and shares are approximate.", "A shell's centre is the mean energy of the middle 80% of its filled states, over all its element's atoms, and its marks are the means around their 10% and 90% points. Its count includes its share of the bonds, so a formally empty shell has one too.", "Energies are from the Fermi level, and states are counted down to −17 eV. A shell may have gaps between its marks, so its centre is a mean and needn't be a level. Weight in a distant band can pull a mark far out, and the centre too.", "Densities of states are of both spins, and are converged to about 5%, except beside narrow peaks and in dips. Those at the Fermi level are averaged over about 0.1 eV, so beside a steep edge they take in its tail.", "The rest of the states lies in shells that aren't named, such as most elements' outer s, or in no orbital, as between the atoms. Most metals' empty p shells aren't projected on, so their neighbours' counts and shares take in part of that weight.", "The empty d shell of Sr is projected on for the shares, and not for the counts.", "The d shell of Sr is wide enough to take in part of the neighbours' states, so its weight at the Fermi level can be too high.", "These states are calculated without spin–orbit coupling, which would split In 5p and Sn 5p."], "caution": "The crystal's structure or ground state is in some doubt; see the notes after the results.", "values": {"filled_shells": {"In 5s": {"electrons_per_atom": 1.5, "centre_eV": -5.22, "lower_mark_eV": -6.4, "upper_mark_eV": -2.8}, "In 5p": {"electrons_per_atom": 3.2, "centre_eV": -1.09, "lower_mark_eV": -3.3, "upper_mark_eV": -0.2}, "Sn 5s": {"electrons_per_atom": 1.7, "centre_eV": -6.66, "lower_mark_eV": -6.9, "upper_mark_eV": -5.5}, "Sn 5p": {"electrons_per_atom": 4.3, "centre_eV": -1.23, "lower_mark_eV": -2.2, "upper_mark_eV": -0.5}}, "states_at_the_fermi_level_per_eV_per_atom": 0.65, "mean_states_per_eV_per_atom_in_ranges_from_the_fermi_level": {"−1.5 to 0 eV": 0.77, "−0.3 to 0 eV": 0.72, "0 to 0.3 eV": 0.75, "0 to 1.5 eV": 0.64}, "shares_at_the_fermi_level_percent": {"Sr 4d": 50, "In 5p": 33, "Sn 5p": 6, "In 5s": 1, "the rest": 10}, "states_at_the_fermi_level_per_eV_per_atom_of_its_element": {"Sr 4d": 0.52, "In 5s": 0.013, "In 5p": 0.85, "Sn 5s": 0.009, "Sn 5p": 0.32}}, "structure": {"cell": {"a": 8.726, "c": 16.307}, "sites": [["Sr", "4c", 0, 0, 0], ["Sr", "16l", 0.1785, 0.6785, 0.1442], ["In", "8h", 0.386, 0.886, 0], ["Sn", "4a", 0, 0, 0.25]], "relaxed_in": "r²SCAN", "starting_structure": "a calculated one from the Alexandria database"}, "ground_state": {"method": "r²SCAN", "program": "our DFT code", "energy_above_hull_meV_per_atom": 37, "magnetic_order": "ferromagnetic", "kind_of_order_is_decided_in_this_method": false}, "notes_on_the_results": {"notes": ["Within 1.5 eV of the Fermi level the density of states, per eV and atom and averaged over about 0.1 eV, is highest (1.38) at the upper end of that range. Within 1.5 eV of the Fermi level it is lowest (0.15) at +0.85 eV.", "The remaining notes are on the crystal's structure and ground state.", "The magnetic order is undecided, since a rougher run with opposed spins, which are slight within the atomic spheres, ended near or below parallel spins and wasn't followed up. DFT often gives a metal weak moments that the real one lacks, so this one's may not be real."]}, "run_times": {"this_property": ["Our DFT code, r²SCAN single point with density of states, 4 runs (16 atoms, 9×9×9 k-mesh for the density of states, spin-polarised): from 2.2 min (5×5×5 k-mesh) to 4.1 min (7×7×7 k-mesh) on 16 vCPUs (AMD EPYC), summing to 12 min.", "Of these, the runs added for the analysis of the shells (methods run: r²SCAN) used 1.7 vCPU-hours.", "Of these, the runs added for the analysis of the Fermi level (methods run: r²SCAN) used 91 vCPU-minutes.", "A calculation may also rest on runs that weren't added for it."]}}